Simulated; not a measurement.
{"formula": "FeNi14Zn", "space_group": "Amm2", "property": "relaxed structure and formation energy", "method": {"name": "r²SCAN", "program": "dft", "known_error": "On magnetic metals in our tests, it missed measured formation enthalpies by 0.08 eV per atom and volumes by 2% on average. Its competing phases and elements may have used any of our builds. Put on one zero, their energies agreed within 0.13 meV per atom in nine of ten, but about one magnetic run in fifty ended in another state."}, "notes": ["A learned potential took the relaxation's first steps, and DFT finished it. No distortion of lower symmetry was looked for, except any that an order of spins or orbitals brings, so the crystal may be unstable against one.", "The hull is built from a list of measured and predicted phases of these elements, in the same method. Most of those were relaxed by a learned potential and then loosely by DFT, which in a few left the potential's cell as it was.", "In our tests the cohesive energies of 22 transition metals missed by 0.4 eV per atom on average, and a compound carries its elements' errors in proportion.", "The states at the Fermi level are averaged over about 0.1 eV.", "A label such as Ni1 counts that element's sites, in the structure's order.", "The formation energy is relative to ferromagnetic bcc Fe, ferromagnetic fcc Ni and hcp Zn.", "Our list of phases has no other structure of this formula, so none was compared.", "r²SCAN puts the magnetic metals Cr, Fe and Co too low in energy beside many of their compounds, so one that has been made can seem unstable, most of all where that element is among its competing phases. In our tests, the formation energies of CoSb, Co₂P, Zr₂Co, HfCo₂, FeGe, FeSi and Cr₃Si lay about 0.1 to 0.2 eV per atom above measured ones, but those of Pt's alloys with Cr or Fe (CrPt₃, FePt, FePt₃ and Fe₃Pt) lay about as far below.", "r²SCAN can give a metal moments that are too large, or that the real one lacks, and can choose the wrong order."], "values": {"formation_energy_eV_per_atom": -0.016, "energy_above_hull_meV_per_atom": 50, "cohesive_energy_eV_per_atom": 4.47, "band_gap_eV": 0.0, "states_at_fermi_level_per_eV_per_atom": 1.05, "unenhanced_sommerfeld_coefficient_mJ_per_K2_per_mol_of_atoms": 2.48, "density_g_per_cm3": 9.11, "volume_Å3_per_atom": 10.74, "magnetic_order": "ferromagnetic", "kind_of_order_is_decided_in_this_method": true, "net_moment_μB_per_formula_unit": 12.47, "dimensions_of_bonding": 3, "is_polar": true, "nearest_neighbours_Å": {"Ni–Ni": 2.46, "Fe–Ni": 2.47, "Ni–Zn": 2.47}, "neighbours": {"Fe": "10 Ni (4 at 2.47 and 6 at 2.48 Å) and 2 Zn at 2.49 Å [anticuboctahedron]", "Ni1, Ni2 and Ni6": "12 Ni at 2.46 to 2.49 Å [anticuboctahedron]", "Ni3": "11 Ni at 2.46 to 2.49 Å and 1 Fe at 2.48 Å [cuboctahedron]", "Ni4": "11 Ni at 2.46 to 2.49 Å and 1 Zn at 2.49 Å [cuboctahedron]", "Ni5": "2 Zn at 2.47 and 2.48 Å, 2 Fe at 2.47 Å and 8 Ni at 2.47 to 2.50 Å [anticuboctahedron]", "Ni7": "10 Ni at 2.46 to 2.50 Å, 1 Fe at 2.48 Å and 1 Zn at 2.49 Å [cuboctahedron]", "Zn": "10 Ni (2 at 2.47, 2 at 2.48 and 6 at 2.49 Å) and 2 Fe at 2.49 Å [anticuboctahedron]"}, "lowest_mixture_of_other_formulas": [{"formula": "Ni", "share_of_atoms": 0.562}, {"formula": "Fe2Ni9Zn", "space_group": "P4/mmm", "share_of_atoms": 0.375, "formation_energy_eV_per_atom": -0.133, "structure_is_from": "Alexandria"}, {"formula": "NiZn", "space_group": "P4/mmm", "share_of_atoms": 0.062, "formation_energy_eV_per_atom": -0.254, "structure_is_from": "the Materials Project"}], "energy_above_that_mixture_meV_per_atom": 50}, "structure": {"cell": {"a": 8.089, "b": 4.978, "c": 8.536}, "sites": [["Fe", "2a", 0, 0, 0], ["Ni", "2b", 0.5, 0, 0.1638], ["Ni", "2b", 0.5, 0, 0.6637], ["Ni", "4c", 0.2499, 0, 0.8323], ["Ni", "4c", 0.2516, 0, 0.3312], ["Ni", "4d", 0, 0.2487, 0.7493], ["Ni", "4e", 0.5, 0.2501, 0.9126], ["Ni", "8f", 0.2514, 0.2485, 0.0818], ["Zn", "2a", 0, 0, 0.4995]], "relaxed_in": "r²SCAN", "before_relaxation": {"source": "a calculated one from the Alexandria database", "space_group": "Amm2", "cell": {"a": 8.166, "b": 5.025, "c": 8.644}, "sites": [["Fe", "2a", 0, 0, 0], ["Ni", "2b", 0.5, 0, 0.1655], ["Ni", "2b", 0.5, 0, 0.6652], ["Ni", "4c", 0.249, 0, 0.8329], ["Ni", "4c", 0.2523, 0, 0.3318], ["Ni", "4d", 0, 0.2493, 0.7507], ["Ni", "4e", 0.5, 0.2495, 0.9152], ["Ni", "8f", 0.2509, 0.248, 0.0831], ["Zn", "2a", 0, 0, 0.5006]]}}, "run_times": {"relaxation_and_ground_state": ["The learned potential PET-OMat, first guess at the structure, which DFT may not use (16 atoms): 9 s on 4 vCPUs (AMD EPYC).", "r²SCAN single point, 2 runs (16 atoms): 38 s (48 k-points, spin-polarised) and 52 s (256 k-points, light settings) on 4 vCPUs (Intel Xeon).", "r²SCAN single point, 9 runs (spin-polarised): from 12 s (16 atoms, 256 k-points, light settings) to 6.5 min (64 atoms, 120 k-points) on 16 vCPUs, summing to 21 min.", "r²SCAN relaxation, 5 runs (spin-polarised): from 36 s (16 atoms, 256 k-points, 5 steps) to 8.4 min (64 atoms, 64 k-points, 5 steps) on 16 vCPUs, summing to 22 min.", "r²SCAN single point, 2 runs (32 atoms, 128 k-points, spin-polarised, light settings): 2.8 to 4.3 min each on 16 vCPUs (Intel Xeon).", "r²SCAN single point with band energies (16 atoms, 1,372 k-points, bands at 219 k-points, spin-polarised): 5.2 min on 16 vCPUs (Intel Xeon).", "Together these used 15 vCPU-hours."]}}